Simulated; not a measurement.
{"pair": "Te–Cs", "atomic_numbers": [52, 55], "series": ["Short-range repulsion between Te and another atom", "Short-range repulsion between Cs and another atom"], "about": "The energy of two neutral atoms as they're pushed together, over that of the separate atoms in the same method. It sets how an ion scatters and slows in plasma etching, sputtering and implantation. Each value is that of the lowest electronic state found with the nuclei at rest. A real collision can be too fast to stay in that state, and can eject electrons, and in a solid the neighbours change the last few eV.", "method": "All-electron calculations in PySCF, spin-unrestricted, with scalar relativity (spin-free X2C), Gaussian nuclei, density fitting and no spin–orbit coupling. The basis is Dyall's uncontracted all-electron triple-zeta one, to which we added even-tempered diffuse functions, and d and f functions in its gaps. It has no counterpoise correction. Of the functionals, r²SCAN is the main one, and only ωB97M-V has a term for dispersion.", "search": "At each distance r²SCAN searched the spins and the numbers of filled σ, π, δ and φ orbitals, in the like double-zeta basis, with real orbitals and the symmetry C2v. It moved one electron at a time, tried the neighbouring distances' configurations and orbitals, and tried opposite spins on the two atoms. The other methods ranked up to twelve of its configurations within 2 eV of its lowest, in that basis. Its own lowest few and each of theirs were then run in the triple-zeta basis, where each method gives its lowest. They all start from r²SCAN's orbitals, so they can miss a state that it puts higher or lacks, as where Hartree–Fock would part the two spins further, or slide into another of the same symmetry. No solution's stability was tested, so one may be a saddle point, and too high. For each free atom, up to eight within 2 eV were run in every method. A d-block atom was also run from every high-spin filling of its s and d orbitals, and of their hybrids. Under about 100 eV, Hartree–Fock then made a like search of its own for the pair, and gives the lower of its two results. MP2 and CCSD(T) weren't run on that search's states.", "correlated_methods": "CCSD(T) is unrestricted MP2 in the triple-zeta basis, plus the difference between CCSD(T) and MP2 in the double-zeta one, without its highest empty orbitals. For the pair it's the lowest over the configurations that are lowest in r²SCAN, ωB97M-V or MP2. A run with an amplitude over 0.6 has broken down, and isn't counted, for the pair or for an atom. CCSD(T) also needs the same Hartree–Fock determinant in both bases. So under 100 eV it isn't given where a jump in the difference between their MP2 correlation energies suggests otherwise, as at about 0.2% of points. MP2 and CCSD(T) correlate the outer 35 of the 107 electrons, and are given only at distances where a gap still lies between those and the rest. In MP2 tests of four heavy pairs that freeze shallow shells, that raised the repulsion by up to 4% at 20 to 110 eV, and by up to 16% at a few eV.", "formulas": "ZBL, Kr–C and Molière aren't calculations of this pair. They're the general screened Coulomb formulas that simulators of sputtering and implantation use, with the last two on Firsov's screening length, as in SDTrimSP's manual (Mutzke et al., report IPP 2019-02).", "numerical_checks": "A sample of 89 pairs was searched again, about twice as widely. Atoms with open d shells are the hardest to search, and there is one such atom in 39 of those pairs, and two in 14. Of the sample's 1845 distances, the second search was over 0.05 eV lower at 5 (at worst by 0.08 eV, for Mg–La at 2.2 Å, or 4% of its energy of 2.11 eV), and the first at 4 (at worst by 0.12 eV, for Br–Zr at 2 Å, or 7.1% of its energy of -1.67 eV). At 24 test geometries of 12 pairs, a much finer grid, exact integrals on the same density, and dropping fewer nearly dependent functions each moved r²SCAN's repulsion by at most 0.004 eV, and at most 0.7%.", "lab_check": "This sort of pair hasn't been checked against measurements, which we have only for pairs of noble gases. Pairs of noble gases missed our check against 26 curves of 14 pairs, which were fitted to the scattering of fast beams between 1954 and 1974, and mostly come from one review (Leonas, Sov. Phys. Usp. 15, 266 (1973)). At the middles of those curves, from 0.4 to 78 eV, r²SCAN's closest approach is off by a mean 5.4% (the mark was 5%, the signed mean is +3.7% and the worst 13%), CCSD(T)'s by 5.4% and the ZBL formula's by 9.7%. In its changes between pairs, of a mean 0.61 Å, r²SCAN is off by 21% (the mark was a third), with the right sign in 219 of the 222 over 0.1 Å.", "free_atoms_in_r²SCAN": {"Te": {"spin": 2, "highest_filled_level_eV": -5.5}, "Cs": {"spin": 1, "highest_filled_level_eV": -2.32}}, "energies_eV": [{"distance_Å": 0.35, "r²SCAN": 10180.8, "LDA": 10152.6, "PBE0": 10175.5, "ωB97M-V": 10181.8, "Hartree–Fock": 10201.4, "ZBL": 10677.0, "Kr–C": 9735.4, "Molière": 11082.3}, {"distance_Å": 0.4, "r²SCAN": 7124.2, "LDA": 7097.7, "PBE0": 7120.2, "ωB97M-V": 7125.9, "Hartree–Fock": 7150.5, "ZBL": 7347.1, "Kr–C": 6643.9, "Molière": 7911.2}, {"distance_Å": 0.45, "r²SCAN": 5111.0, "LDA": 5087.8, "PBE0": 5107.9, "ωB97M-V": 5113.2, "Hartree–Fock": 5136.9, "ZBL": 5199.1, "Kr–C": 4656.9, "Molière": 5767.0}, {"distance_Å": 0.5, "r²SCAN": 3764.9, "LDA": 3745.0, "PBE0": 3763.1, "ωB97M-V": 3767.6, "Hartree–Fock": 3791.5, "ZBL": 3763.3, "Kr–C": 3337.1, "Molière": 4269.2}, {"distance_Å": 0.6, "r²SCAN": 2089.4, "LDA": 2073.8, "PBE0": 2089.7, "ωB97M-V": 2093.8, "Hartree–Fock": 2119.0, "ZBL": 2078.2, "Kr–C": 1806.2, "Molière": 2417.4}, {"distance_Å": 0.7, "r²SCAN": 1256.2, "LDA": 1243.5, "PBE0": 1256.3, "ωB97M-V": 1259.7, "Hartree–Fock": 1281.4, "ZBL": 1209.8, "Kr–C": 1031.0, "Molière": 1411.2}, {"distance_Å": 0.8, "r²SCAN": 803.5, "LDA": 793.4, "PBE0": 803.2, "ωB97M-V": 806.2, "Hartree–Fock": 821.9, "MP2": 809.4, "CCSD(T)": 811.9, "ZBL": 732.5, "Kr–C": 611.4, "Molière": 841.6}, {"distance_Å": 0.9, "r²SCAN": 517.9, "LDA": 510.3, "PBE0": 517.2, "ωB97M-V": 519.5, "Hartree–Fock": 530.2, "MP2": 521.1, "CCSD(T)": 522.5, "ZBL": 457.6, "Kr–C": 372.7, "Molière": 510.0}, {"distance_Å": 1.0, "r²SCAN": 338.7, "LDA": 332.6, "PBE0": 338.1, "ωB97M-V": 339.8, "Hartree–Fock": 347.9, "MP2": 339.8, "CCSD(T)": 341.4, "ZBL": 293.4, "Kr–C": 231.9, "Molière": 313.0}, {"distance_Å": 1.1, "r²SCAN": 228.1, "LDA": 223.4, "PBE0": 227.6, "ωB97M-V": 228.9, "Hartree–Fock": 235.0, "MP2": 228.7, "CCSD(T)": 230.0, "ZBL": 192.5, "Kr–C": 146.5, "Molière": 194.0}, {"distance_Å": 1.2, "r²SCAN": 157.6, "LDA": 153.8, "PBE0": 157.2, "ωB97M-V": 158.2, "Hartree–Fock": 163.2, "MP2": 157.8, "CCSD(T)": 158.9, "ZBL": 128.9, "Kr–C": 93.62, "Molière": 121.2}, {"distance_Å": 1.3, "r²SCAN": 110.9, "LDA": 107.7, "PBE0": 110.6, "ωB97M-V": 111.4, "Hartree–Fock": 115.7, "MP2": 110.9, "CCSD(T)": 111.9, "ZBL": 87.96, "Kr–C": 60.38, "Molière": 76.31}, {"distance_Å": 1.4, "r²SCAN": 78.73, "LDA": 75.91, "PBE0": 78.41, "ωB97M-V": 79.13, "Hartree–Fock": 82.85, "MP2": 78.44, "CCSD(T)": 79.4, "ZBL": 61.04, "Kr–C": 39.22, "Molière": 48.31}, {"distance_Å": 1.5, "r²SCAN": 55.92, "LDA": 53.21, "PBE0": 55.54, "ωB97M-V": 56.14, "Hartree–Fock": 59.4, "MP2": 55.41, "CCSD(T)": 56.28, "ZBL": 43.02, "Kr–C": 25.63, "Molière": 30.74}, {"distance_Å": 1.6, "r²SCAN": 39.43, "LDA": 37.05, "PBE0": 39.11, "ωB97M-V": 39.63, "Hartree–Fock": 42.61, "MP2": 39.04, "CCSD(T)": 39.81, "ZBL": 30.74, "Kr–C": 16.84, "Molière": 19.65}, {"distance_Å": 1.8, "r²SCAN": 19.53, "LDA": 17.69, "PBE0": 19.31, "ωB97M-V": 19.69, "Hartree–Fock": 22.18, "MP2": 19.34, "CCSD(T)": 19.9, "ZBL": 16.27, "Kr–C": 7.352, "Molière": 8.12}, {"distance_Å": 2.0, "r²SCAN": 9.033, "LDA": 7.76, "PBE0": 9.0, "ωB97M-V": 9.355, "Hartree–Fock": 11.75, "MP2": 9.242, "CCSD(T)": 9.698, "ZBL": 8.95, "Kr–C": 3.252, "Molière": 3.398}, {"distance_Å": 2.2, "r²SCAN": 3.458, "LDA": 2.454, "PBE0": 3.46, "ωB97M-V": 3.707, "Hartree–Fock": 5.817, "MP2": 3.707, "CCSD(T)": 4.038, "ZBL": 5.072, "Kr–C": 1.454, "Molière": 1.436}, {"distance_Å": 2.4, "r²SCAN": 0.497, "LDA": -0.295, "PBE0": 0.522, "ωB97M-V": 0.658, "Hartree–Fock": 2.472, "MP2": 0.756, "CCSD(T)": 0.984, "ZBL": 2.939, "Kr–C": 0.655, "Molière": 0.612}, {"distance_Å": 2.6, "r²SCAN": -1.064, "LDA": -1.682, "PBE0": -1.019, "ωB97M-V": -0.975, "Hartree–Fock": 0.584, "MP2": -0.809, "CCSD(T)": -0.66, "ZBL": 1.731, "Kr–C": 0.297, "Molière": 0.263}, {"distance_Å": 2.8, "r²SCAN": -1.853, "LDA": -2.331, "PBE0": -1.79, "ωB97M-V": -1.816, "Hartree–Fock": -0.461, "MP2": -1.604, "CCSD(T)": -1.511, "ZBL": 1.033, "Kr–C": 0.136, "Molière": 0.113}], "closest_approach": {"about": "The turning point of a head-on collision with that energy in the centre-of-mass frame, by interpolating each method's energies.", "values": [{"energy_eV": 1, "distance_Å": {"r²SCAN": 2.355, "LDA": 2.289, "PBE0": 2.357, "ωB97M-V": 2.37, "Hartree–Fock": 2.546, "MP2": 2.378, "CCSD(T)": 2.399, "ZBL": 2.813, "Kr–C": 2.294, "Molière": 2.285}, "formulas'_errors_in_%_of_r²SCAN's_distance": {"ZBL": 19.4, "Kr–C": -2.6, "Molière": -3.0}, "of_the_methods_but_Hartree–Fock": {"spread_in_%_of_r²SCAN's_distance": 4.6, "against_ZBL": "all stop the atoms closer together"}}, {"energy_eV": 3, "distance_Å": {"r²SCAN": 2.224, "LDA": 2.172, "PBE0": 2.224, "ωB97M-V": 2.237, "Hartree–Fock": 2.36, "MP2": 2.238, "CCSD(T)": 2.255, "ZBL": 2.392, "Kr–C": 2.02, "Molière": 2.029}, "formulas'_errors_in_%_of_r²SCAN's_distance": {"ZBL": 7.6, "Kr–C": -9.2, "Molière": -8.8}, "of_the_methods_but_Hartree–Fock": {"spread_in_%_of_r²SCAN's_distance": 3.7, "against_ZBL": "all stop the atoms closer together"}}, {"energy_eV": 10, "distance_Å": {"r²SCAN": 1.975, "LDA": 1.942, "PBE0": 1.974, "ωB97M-V": 1.983, "Hartree–Fock": 2.048, "MP2": 1.98, "CCSD(T)": 1.992, "ZBL": 1.962, "Kr–C": 1.725, "Molière": 1.753}, "formulas'_errors_in_%_of_r²SCAN's_distance": {"ZBL": -0.7, "Kr–C": -12.6, "Molière": -11.3}, "of_the_methods_but_Hartree–Fock": {"spread_in_%_of_r²SCAN's_distance": 2.5, "against_ZBL": "they disagree on the sign"}}, {"energy_eV": 30, "distance_Å": {"r²SCAN": 1.678, "LDA": 1.658, "PBE0": 1.676, "ωB97M-V": 1.68, "Hartree–Fock": 1.707, "MP2": 1.675, "CCSD(T)": 1.682, "ZBL": 1.607, "Kr–C": 1.463, "Molière": 1.505}, "formulas'_errors_in_%_of_r²SCAN's_distance": {"ZBL": -4.2, "Kr–C": -12.8, "Molière": -10.3}, "of_the_methods_but_Hartree–Fock": {"spread_in_%_of_r²SCAN's_distance": 1.4, "against_ZBL": "all stop the atoms farther apart"}}, {"energy_eV": 100, "distance_Å": {"r²SCAN": 1.33, "LDA": 1.321, "PBE0": 1.329, "ωB97M-V": 1.331, "Hartree–Fock": 1.343, "MP2": 1.33, "CCSD(T)": 1.333, "ZBL": 1.266, "Kr–C": 1.185, "Molière": 1.241}, "formulas'_errors_in_%_of_r²SCAN's_distance": {"ZBL": -4.8, "Kr–C": -10.9, "Molière": -6.7}, "of_the_methods_but_Hartree–Fock": {"spread_in_%_of_r²SCAN's_distance": 0.9, "against_ZBL": "all stop the atoms farther apart"}}, {"energy_eV": 300, "distance_Å": {"r²SCAN": 1.03, "LDA": 1.025, "PBE0": 1.03, "ωB97M-V": 1.031, "Hartree–Fock": 1.037, "MP2": 1.031, "CCSD(T)": 1.032, "ZBL": 0.995, "Kr–C": 0.945, "Molière": 1.009}, "formulas'_errors_in_%_of_r²SCAN's_distance": {"ZBL": -3.4, "Kr–C": -8.2, "Molière": -2.1}, "of_the_methods_but_Hartree–Fock": {"spread_in_%_of_r²SCAN's_distance": 0.6, "against_ZBL": "all stop the atoms farther apart"}}, {"energy_eV": 1000, "distance_Å": {"r²SCAN": 0.75, "LDA": 0.748, "PBE0": 0.75, "ωB97M-V": 0.751, "Hartree–Fock": 0.755, "ZBL": 0.737, "Kr–C": 0.706, "Molière": 0.766}, "formulas'_errors_in_%_of_r²SCAN's_distance": {"ZBL": -1.7, "Kr–C": -5.9, "Molière": 2.1}, "of_the_methods_but_Hartree–Fock": {"spread_in_%_of_r²SCAN's_distance": 0.4, "against_ZBL": "all stop the atoms farther apart"}}, {"energy_eV": 3000, "distance_Å": {"r²SCAN": 0.537, "LDA": 0.536, "PBE0": 0.537, "ωB97M-V": 0.538, "Hartree–Fock": 0.539, "ZBL": 0.537, "Kr–C": 0.517, "Molière": 0.561}, "formulas'_errors_in_%_of_r²SCAN's_distance": {"ZBL": -0.1, "Kr–C": -3.9, "Molière": 4.5}, "of_the_methods_but_Hartree–Fock": {"spread_in_%_of_r²SCAN's_distance": 0.2, "against_ZBL": "they disagree on the sign"}}]}, "momentum_transfer_cross_section": {"about": "The classical scattering integral of 1 − cos θ over the impact area, at that energy in the centre-of-mass frame, by our own quadrature. A calculated curve counts only where it's positive, so the pair's attraction is left out. The nuclear stopping is the energy that the moving atom loses to one at rest, integrated over the impact area, and so is that area times half its loss in a head-on collision. It's for the elements' mean masses, and leaves out electronic stopping.", "values": [{"energy_eV": 100, "area_Å²": {"r²SCAN": 6.5, "LDA": 6.39, "PBE0": 6.48, "ωB97M-V": 6.51, "Hartree–Fock": 6.63, "MP2": 6.48, "CCSD(T)": 6.51, "ZBL": 5.8, "Kr–C": 5.01, "Molière": 5.42}, "formulas'_errors_in_%_of_r²SCAN's_area": {"ZBL": -10.8, "Kr–C": -23.0, "Molière": -16.5}, "nuclear_stopping": {"Te on Cs": {"energy_in_the_laboratory_eV": 196, "eV_Å²": {"r²SCAN": 637.0, "ZBL": 568.0}}, "Cs on Te": {"energy_in_the_laboratory_eV": 204, "eV_Å²": {"r²SCAN": 663.0, "ZBL": 591.0}}}}, {"energy_eV": 300, "area_Å²": {"r²SCAN": 3.99, "LDA": 3.95, "PBE0": 3.98, "ωB97M-V": 3.99, "Hartree–Fock": 4.04, "MP2": 3.99, "CCSD(T)": 4.0, "ZBL": 3.65, "Kr–C": 3.27, "Molière": 3.67}, "formulas'_errors_in_%_of_r²SCAN's_area": {"ZBL": -8.5, "Kr–C": -17.9, "Molière": -7.9}, "nuclear_stopping": {"Te on Cs": {"energy_in_the_laboratory_eV": 588, "eV_Å²": {"r²SCAN": 1170.0, "ZBL": 1070.0}}, "Cs on Te": {"energy_in_the_laboratory_eV": 612, "eV_Å²": {"r²SCAN": 1220.0, "ZBL": 1120.0}}}}, {"energy_eV": 1000, "area_Å²": {"r²SCAN": 2.18, "LDA": 2.17, "PBE0": 2.18, "ωB97M-V": 2.19, "Hartree–Fock": 2.21, "ZBL": 2.06, "Kr–C": 1.89, "Molière": 2.2}, "formulas'_errors_in_%_of_r²SCAN's_area": {"ZBL": -5.5, "Kr–C": -13.5, "Molière": 0.9}, "nuclear_stopping": {"Te on Cs": {"energy_in_the_laboratory_eV": 1960, "eV_Å²": {"r²SCAN": 2140.0, "ZBL": 2020.0}}, "Cs on Te": {"energy_in_the_laboratory_eV": 2042, "eV_Å²": {"r²SCAN": 2230.0, "ZBL": 2110.0}}}}, {"energy_eV": 3000, "area_Å²": {"r²SCAN": 1.15, "LDA": 1.14, "PBE0": 1.15, "ωB97M-V": 1.15, "Hartree–Fock": 1.16, "ZBL": 1.14, "Kr–C": 1.05, "Molière": 1.25}, "formulas'_errors_in_%_of_r²SCAN's_area": {"ZBL": -1.1, "Kr–C": -8.7, "Molière": 8.4}, "nuclear_stopping": {"Te on Cs": {"energy_in_the_laboratory_eV": 5880, "eV_Å²": {"r²SCAN": 3380.0, "ZBL": 3340.0}}, "Cs on Te": {"energy_in_the_laboratory_eV": 6125, "eV_Å²": {"r²SCAN": 3520.0, "ZBL": 3480.0}}}}]}, "electronic_states": {"about": "In r²SCAN. The screening is the energy as a share of the bare nuclei's repulsion. The spin is the excess of electrons with one spin over those with the other, or 2S. Where S² is well over S(S + 1), the determinant mixes several spin states, and its spin needn't be the true ground state's. Other methods' spins are given where their lowest configuration's differs. A dipole is positive if the second atom's end is. The next configuration's energy is over the lowest's, and is given only where one that was run lies within 1 eV. It has to differ in its numbers of σ, π, δ or φ electrons, or of doubly filled orbitals.", "values": [{"distance_Å": 0.35, "screening": 0.0865, "electrons": "39 σ, 44 π, 20 δ, 4 φ", "spin": 1, "S²": 0.75, "highest_filled_level_eV": -2.65, "dipole_D": 0.49, "next_configuration_eV": 0.46, "starts_tried": 13}, {"distance_Å": 0.4, "screening": 0.0692, "electrons": "38 σ, 45 π, 20 δ, 4 φ", "spin": 1, "S²": 0.75, "highest_filled_level_eV": -3.64, "dipole_D": 0.75, "starts_tried": 8}, {"distance_Å": 0.45, "screening": 0.0558, "electrons": "38 σ, 45 π, 20 δ, 4 φ", "spin": 1, "S²": 0.75, "highest_filled_level_eV": -3.47, "dipole_D": 0.36, "starts_tried": 8}, {"distance_Å": 0.5, "screening": 0.0457, "electrons": "38 σ, 45 π, 20 δ, 4 φ", "spin": 1, "S²": 0.75, "highest_filled_level_eV": -6.13, "dipole_D": -0.33, "starts_tried": 14}, {"distance_Å": 0.6, "screening": 0.0304, "electrons": "40 σ, 45 π, 20 δ, 2 φ", "spin": 1, "S²": 1.75, "highest_filled_level_eV": -4.99, "dipole_D": 0.9, "spin_in_other_methods": {"LDA": 3, "PBE0": 3, "ωB97M-V": 3, "Hartree–Fock": 3}, "next_configuration_eV": 0.68, "starts_tried": 22}, {"distance_Å": 0.7, "screening": 0.0214, "electrons": "40 σ, 47 π, 20 δ", "spin": 1, "S²": 0.77, "highest_filled_level_eV": -4.38, "dipole_D": -0.03, "starts_tried": 20}, {"distance_Å": 0.8, "screening": 0.0156, "electrons": "43 σ, 46 π, 18 δ", "spin": 5, "S²": 8.75, "highest_filled_level_eV": -3.67, "dipole_D": -0.33, "next_configuration_eV": 0.23, "starts_tried": 24}, {"distance_Å": 0.9, "screening": 0.0113, "electrons": "43 σ, 48 π, 16 δ", "spin": 1, "S²": 1.79, "highest_filled_level_eV": -3.63, "dipole_D": 0.81, "next_configuration_eV": 0.47, "starts_tried": 21}, {"distance_Å": 1.0, "screening": 0.00822, "electrons": "43 σ, 48 π, 16 δ", "spin": 1, "S²": 0.75, "highest_filled_level_eV": -2.88, "dipole_D": 1.26, "next_configuration_eV": 0.6, "starts_tried": 16}, {"distance_Å": 1.1, "screening": 0.00609, "electrons": "42 σ, 48 π, 17 δ", "spin": 1, "S²": 0.75, "highest_filled_level_eV": -2.2, "dipole_D": 1.99, "next_configuration_eV": 0.48, "starts_tried": 15}, {"distance_Å": 1.2, "screening": 0.00459, "electrons": "42 σ, 48 π, 17 δ", "spin": 1, "S²": 0.75, "highest_filled_level_eV": -2.23, "dipole_D": 2.56, "next_configuration_eV": 0.79, "starts_tried": 16}, {"distance_Å": 1.3, "screening": 0.0035, "electrons": "42 σ, 48 π, 17 δ", "spin": 1, "S²": 0.75, "highest_filled_level_eV": -2.08, "dipole_D": 2.71, "next_configuration_eV": 0.64, "starts_tried": 10}, {"distance_Å": 1.4, "screening": 0.00268, "electrons": "42 σ, 48 π, 17 δ", "spin": 1, "S²": 0.75, "highest_filled_level_eV": -1.88, "dipole_D": 2.65, "next_configuration_eV": 0.3, "starts_tried": 9}, {"distance_Å": 1.5, "screening": 0.00204, "electrons": "43 σ, 48 π, 16 δ", "spin": 1, "S²": 0.75, "highest_filled_level_eV": -2.47, "dipole_D": 0.66, "next_configuration_eV": 0.06, "starts_tried": 8}, {"distance_Å": 1.6, "screening": 0.00153, "electrons": "43 σ, 48 π, 16 δ", "spin": 1, "S²": 0.75, "highest_filled_level_eV": -2.45, "dipole_D": 0.88, "next_configuration_eV": 0.38, "starts_tried": 8}, {"distance_Å": 1.8, "screening": 0.000853, "electrons": "43 σ, 48 π, 16 δ", "spin": 1, "S²": 0.75, "highest_filled_level_eV": -2.41, "dipole_D": 1.04, "starts_tried": 8}, {"distance_Å": 2.0, "screening": 0.000439, "electrons": "43 σ, 48 π, 16 δ", "spin": 1, "S²": 0.75, "highest_filled_level_eV": -2.52, "dipole_D": 2.43, "starts_tried": 8}, {"distance_Å": 2.2, "screening": 0.000185, "electrons": "43 σ, 48 π, 16 δ", "spin": 1, "S²": 0.75, "highest_filled_level_eV": -3.23, "dipole_D": 4.74, "starts_tried": 7}, {"distance_Å": 2.4, "screening": 2.9e-05, "electrons": "43 σ, 48 π, 16 δ", "spin": 1, "S²": 0.76, "highest_filled_level_eV": -3.93, "dipole_D": 6.27, "starts_tried": 6}, {"distance_Å": 2.6, "screening": -6.72e-05, "electrons": "43 σ, 48 π, 16 δ", "spin": 1, "S²": 0.76, "highest_filled_level_eV": -4.36, "dipole_D": 7.45, "starts_tried": 7}, {"distance_Å": 2.8, "screening": -0.000126, "electrons": "43 σ, 48 π, 16 δ", "spin": 1, "S²": 0.76, "highest_filled_level_eV": -4.12, "dipole_D": 8.52, "next_configuration_eV": 0.49, "starts_tried": 7}]}, "convergence_with_the_basis": [{"distance_Å": 0.5, "r²SCAN_eV": {"double_zeta": 3823.2, "triple_zeta": 3764.9, "quadruple_zeta": 3732.5}, "triple_over_quadruple_in_%": 0.9}, {"distance_Å": 1.0, "r²SCAN_eV": {"double_zeta": 345.1, "triple_zeta": 338.7, "quadruple_zeta": 337.5}, "triple_over_quadruple_in_%": 0.4}, {"distance_Å": 1.6, "r²SCAN_eV": {"double_zeta": 39.7, "triple_zeta": 39.43, "quadruple_zeta": 39.21}, "triple_over_quadruple_in_%": 0.6}, {"distance_Å": 2.2, "r²SCAN_eV": {"double_zeta": 3.505, "triple_zeta": 3.458, "quadruple_zeta": 3.414}, "triple_over_quadruple_in_%": 1.3}], "against_VASP": {"about": "How close VASP's PAW files can come. These are other runs than those above: r²SCAN without spin and with Fermi smearing of 0.3 eV, for the pair and its atoms, so that both codes treat spin and occupations alike. The values are free energies. VASP had its PBE-made files, a cubic box of 11 Å and the stated cutoff. Its error is against PySCF with all electrons, and includes those of its frozen cores, its overlapping spheres, its cutoff and its box, and that of PySCF's basis. The box's reached 3.5% in tests with Cs, at 3 eV. VASP's error is given as a percentage only where the all-electron repulsion is over 3 eV. A null is a run that didn't converge or finish, as VASP's may not where its spheres overlap far.", "values": [{"distance_Å": 1.1, "all_electrons_eV": 227.9, "VASP_eV": {"Te and Cs_sv at 400 eV": 209.7, "Te_sv_GW and Cs_sv_GW at 900 eV": 268.4}, "error_in_%": {"Te and Cs_sv at 400 eV": -8.0, "Te_sv_GW and Cs_sv_GW at 900 eV": 17.8}}, {"distance_Å": 1.2, "all_electrons_eV": 157.5, "VASP_eV": {"Te and Cs_sv at 400 eV": 158.3, "Te_sv_GW and Cs_sv_GW at 900 eV": 191.9}, "error_in_%": {"Te and Cs_sv at 400 eV": 0.5, "Te_sv_GW and Cs_sv_GW at 900 eV": 21.9}}, {"distance_Å": 1.3, "all_electrons_eV": 110.8, "VASP_eV": {"Te and Cs_sv at 400 eV": 117.0, "Te_sv_GW and Cs_sv_GW at 900 eV": 134.9}, "error_in_%": {"Te and Cs_sv at 400 eV": 5.5, "Te_sv_GW and Cs_sv_GW at 900 eV": 21.8}}, {"distance_Å": 1.4, "all_electrons_eV": 78.55, "VASP_eV": {"Te and Cs_sv at 400 eV": 84.59, "Te_sv_GW and Cs_sv_GW at 900 eV": 93.03}, "error_in_%": {"Te and Cs_sv at 400 eV": 7.7, "Te_sv_GW and Cs_sv_GW at 900 eV": 18.4}}, {"distance_Å": 1.5, "all_electrons_eV": 55.66, "VASP_eV": {"Te and Cs_sv at 400 eV": 60.17, "Te_sv_GW and Cs_sv_GW at 900 eV": 63.62}, "error_in_%": {"Te and Cs_sv at 400 eV": 8.1, "Te_sv_GW and Cs_sv_GW at 900 eV": 14.3}}, {"distance_Å": 1.6, "all_electrons_eV": 39.31, "VASP_eV": {"Te and Cs_sv at 400 eV": 42.34, "Te_sv_GW and Cs_sv_GW at 900 eV": 43.58}, "error_in_%": {"Te and Cs_sv at 400 eV": 7.7, "Te_sv_GW and Cs_sv_GW at 900 eV": 10.9}}, {"distance_Å": 1.8, "all_electrons_eV": 19.4, "VASP_eV": {"Te and Cs_sv at 400 eV": 20.7, "Te_sv_GW and Cs_sv_GW at 900 eV": 20.43}, "error_in_%": {"Te and Cs_sv at 400 eV": 6.7, "Te_sv_GW and Cs_sv_GW at 900 eV": 5.3}}, {"distance_Å": 2.0, "all_electrons_eV": 9.093, "VASP_eV": {"Te and Cs_sv at 400 eV": 9.755, "Te_sv_GW and Cs_sv_GW at 900 eV": 9.455}, "error_in_%": {"Te and Cs_sv at 400 eV": 7.3, "Te_sv_GW and Cs_sv_GW at 900 eV": 4.0}}, {"distance_Å": 2.2, "all_electrons_eV": 3.559, "VASP_eV": {"Te and Cs_sv at 400 eV": 3.934, "Te_sv_GW and Cs_sv_GW at 900 eV": 3.724}, "error_in_%": {"Te and Cs_sv at 400 eV": 10.6, "Te_sv_GW and Cs_sv_GW at 900 eV": 4.6}}, {"distance_Å": 2.4, "all_electrons_eV": 0.622, "VASP_eV": {"Te and Cs_sv at 400 eV": 0.867, "Te_sv_GW and Cs_sv_GW at 900 eV": 0.738}}]}, "run_times": ["a free atom's levels in PySCF, in r²SCAN and then Hartree–Fock, to choose its frozen core, 2 runs (1 atoms): 5 to 6 s each on 16 vCPUs (AMD EPYC).", "all-electron runs of a free atom in PySCF: a search of its configurations in r²SCAN, and then LDA, PBE0, ωB97M-V, Hartree–Fock, MP2 and CCSD(T), 2 runs (1 atoms): 67 to 116 s each on 16 vCPUs (AMD EPYC).", "all-electron runs of the pair at each distance in PySCF: a search of its configurations in r²SCAN, and then LDA, PBE0, ωB97M-V, Hartree–Fock, MP2 and CCSD(T) (2 atoms): 7,513 s on 32 vCPUs (Intel Xeon).", "a search of the pair's configurations, in all-electron Hartree–Fock in PySCF (2 atoms): 1,272 s on 32 vCPUs (Intel Xeon).", "all-electron r²SCAN single points without spin in PySCF, of the pair and its atoms (2 atoms): 125 s on 16 vCPUs (AMD EPYC)."]}